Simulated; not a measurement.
{"formula": "Ti8ZnSb2", "space_group": "C2/m", "property": "Bader charges", "method": {"name": "r²SCAN, with Bader's analysis of the density", "program": "our DFT code", "known_error": "In our tests on over 100 crystals, our DFT code's and VASP's mean charges of an element differed by 0.01 e in the median, and by about 0.3 e at most, in perchlorates, where our DFT code's match a calculation with all the electrons."}, "notes": ["Sites are numbered by element in the order of the structure's list, and are given only where an element's atoms differ by 0.05 e or more.", "A Bader charge is not an oxidation state: in a salt it's usually smaller, and in an alloy it also counts how the atoms share the space.", "Our own script averages the atoms' charges, and gives any maximum of the density on a bond between two like atoms of a non-metal or metalloid to those atoms.", "Electrons between the atoms, as in an electride, count as an atom's unless the density has a maximum there.", "The values leave out spin–orbit coupling.", "The remaining notes are on the crystal's structure and ground state.", "r²SCAN can give a metal moments that are too large, or that the real one lacks, and can choose the wrong order."], "caution": "The crystal's structure or ground state is in some doubt; see the notes after the results.", "structure": {"cell": {"a": 15.505, "b": 3.881, "c": 6.997, "beta": 110.63}, "sites": [["Ti", "4i", 0.0795, 0, 0.4449], ["Ti", "4i", 0.1738, 0, 0.9223], ["Ti", "4i", 0.3586, 0, 0.7941], ["Ti", "4i", 0.4592, 0, 0.2419], ["Zn", "2a", 0, 0, 0], ["Sb", "4i", 0.2921, 0, 0.337]], "relaxed_in": "r²SCAN", "starting_structure": "a calculated one from the Alexandria database"}, "values": {"mean_charges_e": {"Ti": 0.58, "Zn": -1.39, "Sb": -1.61}, "charges_of_unlike_sites_e": {"Ti1": 0.41, "Ti2": 0.68, "Ti3": 0.69, "Ti4": 0.53}, "mean_basin_volumes_Å3": {"Ti": 14.7, "Zn": 21.3, "Sb": 29.1}}, "ground_state": {"method": "r²SCAN", "program": "our DFT code", "energy_above_hull_meV_per_atom": 85, "magnetic_order": "antiferromagnetic"}, "notes_on_the_results": {"notes": ["The remaining notes are on the crystal's structure and ground state.", "In its magnetic order, a distortion strains the crystal by up to 0.3% and shifts atoms by up to 0.01 Å, which is averaged out in the structure that is given."]}, "run_times": {"this_property": ["Our DFT code, r²SCAN single point with Bader charges (22 atoms, 240 k-points, spin-polarised): 3.2 min on 16 vCPUs (AMD EPYC)."]}}